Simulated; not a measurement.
{"formula": "ZrNbB4", "space_group": "P6/mmm", "property": "optical response and colour of a metal", "method": {"name": "r²SCAN", "program": "dft", "known_error": "In our tests on 21 metals, its reflectance near 633 nm missed the measured one by 4 percentage points in the median, but by 19 to 28 in copper, TiN and AuAl₂, and in an earlier test by 38 in VN."}, "notes": ["The spectrum is that of independent particles, without local fields or spin–orbit coupling. The free electrons' damping isn't calculated, but taken as 0.1 eV. The transitions between bands are smeared by 0.1 eV, and their lifetimes, which would smooth peaks and dips, are left out.", "A reflectance is a flat surface's at normal incidence, and the colour is that of its mirror reflection in daylight. They and ε are means over polarisations. The film is free-standing and has that mean ε, and the sunlight is AM1.5G. The sphere is far smaller than the wavelength, and a value for a range is a mean over photon energy.", "The lowest plasmon is taken as the first energy at which ε₁ rises through zero with an ε₂ under 2, or under 5 if that zero is sharp. The strongest peak of energy loss can lie far higher. Over 8 eV ε₁ often grazes zero, so the plasmon can be many eV wide, and another zero could have counted. Its energy hasn't been tested against measurement."], "structure": {"cell": {"a": 3.133, "c": 6.862}, "sites": [["Zr", "1a", 0, 0, 0], ["Nb", "1b", 0, 0, 0.5], ["B", "4h", "1/3", "2/3", 0.2584]], "relaxed_in": "r²SCAN", "starting_structure": "a calculated one from the Materials Project"}, "values": {"unscreened_plasma_energy_of_free_electrons_eV": 7.01, "least_unscreened_plasma_energy_over_polarisations_eV": 6.58, "polarisation_of_plasmon_and_onset": "none, as they are those of the mean ε", "lowest_plasmon_eV": 22.01, "interband_onset_eV": null, "reflectance_percent": {"450 nm": 44, "550 nm": 50, "633 nm": 62, "650 nm": 62}, "permittivity_at_633_nm": {"ε1": -8.2, "ε2": 16}, "interband_ε2": {"0.5 eV": 25, "0.75 eV": 29, "1 eV": 35, "1.25 eV": 23, "1.5 eV": 20, "2 eV": 14, "3 eV": 13, "5 eV": 9.1}, "plasmonic_quality_−ε1/ε2_at_633_nm": 0.53, "colour_CIELAB": {"L*": 77, "a*": 5, "b*": 8, "C*": 9}, "sunlight_absorbed_by_an_opaque_piece_percent": 36, "daylight_through_a_10_nm_film_percent": 32, "width_of_hyperbolic_range_eV": 0.0, "absorption_of_a_small_sphere_in_water_um2_per_um3": {"400 to 700 nm": 18, "700 to 1350 nm": 4.7}, "mean_interband_ε2_from_800_to_2500_nm": 27}, "ground_state": {"method": "r²SCAN", "program": "dft", "energy_above_hull_meV_per_atom": 0, "magnetic_order": "none"}, "notes_on_the_results": {"notes": ["The free electrons' plasma energy is 7.01 eV (7.2 across c and 6.6 along c). The mean ε₁ first rises through zero at 2.56 eV, but with an ε₂ of 12 that is too damped to count as a plasmon. The lowest zero that is sharp, or has little loss, is the plasmon at 22.01 eV.", "Up to 8 eV, the mean ε₂ of the transitions between bands has a local peak of 36 at 0.9 eV. It is already over 1 at 0.3 eV, the lowest energy that is looked at, so no onset is given. A clear window, in which it stays under 1 just above the plasmon, is looked for only where the plasmon lies under 5 eV.", "At 633 nm, depending on the polarisation, it reflects 59% across c and 67% along c, a contrast of 7 points by the unrounded values.", "The absorption of a small sphere of it in water has no strong, clear peak between 0.5 and 5 eV, but rises to 44 μm² per μm³ by 5 eV. The sphere's plasmon needs ε₁ near −3.5 and a small ε₂.", "From 4.33 eV to 4.79 eV, ε₁ is negative for one polarisation and positive for another, and that is the widest of several such stretches. But to count as hyperbolic it has to be larger in size than ε₂ in both, and no such range is 0.05 eV wide. Within that stretch it comes nearest at 4.60 eV, where ε is 1.1 + 10i across c and −1.1 + 10i along c."]}, "run_times": {"this_property": ["r²SCAN single point with independent-particle optics (6 atoms, 1,372 k-points, 31 empty bands): 10 min on 4 vCPUs (AMD EPYC)."]}}